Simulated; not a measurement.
{"formula": "LiTaSiO5", "space_group": "C2/c", "property": "relaxed structure and formation energy", "method": {"name": "r²SCAN", "program": "dft", "known_error": "On oxides and halides in our tests, it missed measured formation enthalpies by 0.07 eV per atom and volumes by 1% on average. Its competing phases and elements may have used any of our builds. Put on one zero, their energies agreed within 0.13 meV per atom in nine of ten, but about one magnetic run in fifty ended in another state."}, "notes": ["The values with spin–orbit coupling rest on a further run, with no atom moved. All the others leave it out.", "The hull is built from a list of measured and predicted phases of these elements, in the same method. Most of those were relaxed by a learned potential and then loosely by DFT, which in a few left the potential's cell as it was.", "In our tests the cohesive energies of 22 transition metals missed by 0.4 eV per atom on average, and a compound carries its elements' errors in proportion.", "A label such as O1 counts that element's sites, in the structure's order.", "The formation energy is relative to bcc Li, bcc Ta, diamond Si and O₂ molecules.", "In a wide-gap oxide of Ti, V, Nb, Ta, Mo or W, the gap in r²SCAN is typically 0 to 15% below the measured edge of absorption, by our tests."], "caution": "Some of these results are doubtful; see the notes after them.", "values": {"formation_energy_eV_per_atom": -2.98, "energy_above_hull_meV_per_atom": 6, "cohesive_energy_eV_per_atom": 6.53, "band_gap_eV": 4.34, "gap_is_direct": true, "least_direct_gap_eV": 4.34, "density_g_per_cm3": 5.14, "volume_Å3_per_atom": 11.95, "magnetic_order": "none", "formation_energy_with_spin_orbit_eV_per_atom": -2.978, "band_gap_with_spin_orbit_eV": 4.29, "least_direct_gap_with_spin_orbit_eV": 4.29, "dimensions_of_bonding": 3, "is_polar": false, "nearest_neighbours_Å": {"Si–O": 1.63, "Li–O": 1.91, "Ta–O": 1.95}, "neighbours": {"Li": "5 O (1 at 1.91, 2 at 2.00 and 2 at 2.47 Å)", "Ta": "6 O (2 at 1.95, 2 at 1.98 and 2 at 1.99 Å) [TaO₆ octahedron]", "Si": "4 O at 1.63 Å [SiO₄ tetrahedron, angles 101 to 112°]", "O1": "1 Li at 1.91 Å and 2 Ta at 1.95 Å", "O2": "1 Si at 1.63 Å, 1 Ta at 1.98 Å (Si–O–Ta 141°) and 1 Li at 2.47 Å", "O3": "1 Si at 1.63 Å, 1 Ta at 1.99 Å and 1 Li at 2.00 Å"}, "shortest_distances_of_other_pairs_Å": {"Li–Si": 2.59, "Li–Ta": 3.13, "Ta–Si": 3.4, "Ta–Ta": 3.71, "Li–Li": 3.9}, "lowest_mixture_of_other_formulas": [{"formula": "LiTaO3", "space_group": "R3c", "share_of_atoms": 0.625, "formation_energy_eV_per_atom": -2.946, "structure_is_from": "the Materials Project"}, {"formula": "SiO2", "space_group": "P3_221", "share_of_atoms": 0.375, "formation_energy_eV_per_atom": -3.021, "structure_is_from": "the Materials Project"}], "energy_above_that_mixture_meV_per_atom": -6}, "measured": ["Measured on LiTaSiO5 (P21/c): volume 11.91 Å³/atom (diffraction)."], "structure": {"cell": {"a": 7.423, "b": 7.949, "c": 7.421, "beta": 119.16}, "sites": [["Li", "4e", 0, 0.3166, 0.25], ["Ta", "4a", 0, 0, 0], ["Si", "4e", 0, 0.6422, 0.25], ["O", "4e", 0, 0.0761, 0.25], ["O", "8f", 0.0137, 0.2391, 0.5786], ["O", "8f", 0.1933, 0.488, 0.8542]], "relaxed_in": "r²SCAN", "before_relaxation": {"source": "a calculated one from the Materials Cloud three-dimensional crystals database, as copied in the data set Massive Atomic Diversity", "space_group": "C2/c", "cell": {"a": 7.439, "b": 7.96, "c": 7.434, "beta": 119.19}, "sites": [["Li", "4e", 0, 0.3158, 0.25], ["Ta", "4a", 0, 0, 0], ["Si", "4e", 0, 0.6422, 0.25], ["O", "4e", 0, 0.0753, 0.25], ["O", "8f", 0.0132, 0.2387, 0.5776], ["O", "8f", 0.1938, 0.4889, 0.8539]]}}, "notes_on_the_results": {"notes": ["A learned potential took the relaxation's first steps, and DFT finished it. Its relaxation looked for no distortion of lower symmetry, except any that an order of spins or orbitals brings. A separate calculation of its harmonic phonons, in the same method, gave an imaginary mode. That may mean that the crystal would distort at 0 K. These values are for the structure as given.", "Through its 5 O, Li shares edges with 2 Ta and 1 Si, and corners with 2 Ta and 2 Si. Through its 6 O, Ta shares edges with 2 Li, and corners with 2 Li, 2 Ta (Ta–O–Ta 144°) and 4 Si. Through its 4 O, Si shares an edge with 1 Li, and corners with 2 Li and 4 Ta.", "The crystal lies 6 meV per atom above another structure of this formula, a measured one (COD 1534486) in space group P2_1/c. That structure has a formation energy of −2.986 eV per atom and 11.9 Å³ per atom, and is listed with 32 atoms in its primitive cell. On its own mesh of k-points, that structure's gap is 4.5 eV in r²SCAN.", "No moments survive from a start with parallel spins.", "The band gap is direct, at the zone-boundary point k = (0.5, 0.5, 0). Here k is in the reciprocal axes of the conventional cell."]}, "run_times": {"relaxation_and_ground_state": ["r²SCAN single point, 2 runs (16 atoms): 7 s (32 k-points) and 9 s (45 k-points, spin-polarised) on 4 vCPUs (AMD EPYC).", "r²SCAN single point (16 atoms, 243 k-points): 9 s on 16 vCPUs (AMD EPYC).", "r²SCAN relaxation (16 atoms, 45 k-points, 5 steps): 7 s on 16 vCPUs (AMD EPYC).", "r²SCAN single point with band energies (16 atoms, 45 k-points, bands at 109 k-points): 6 s on 16 vCPUs (AMD EPYC).", "r²SCAN single point with band energies (16 atoms, 45 k-points, bands at 23 k-points): 10 s on 4 vCPUs (AMD EPYC).", "r²SCAN+SOC single point with band energies (16 atoms, 32 k-points, bands at 12 k-points): 12 s on 16 vCPUs (AMD EPYC).", "Together these used 11 vCPU-minutes."]}}